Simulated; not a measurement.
{"film": "amorphous SiOₓ with x = 1.5", "guest": "Ni", "charge": "0", "method": "Plane-wave PAW DFT in our DFT code, at Γ, in fixed periodic cells with one added atom of the guest. Many starts were proposed by a learned potential, and r²SCAN found every structure here, with a cutoff of 330 eV, coarse grids and a held total spin. Energies are single points at those structures, with a free spin and the program's search for lower electronic states, in r²SCAN, r²SCAN+rVV10 and PBEsol at 570 eV, and in HSE06 and DD-PBE0 at 510 eV. (The cutoffs are smooth, and the program's warnings quote their upper ends, 10% higher.) Another method may prefer another site, spin or path than r²SCAN's. DD-PBE0 is PBE0 with 1/ε∞ of exact exchange, here 0.39. A full shell with a wide gap was tested for a magnetic state only in r²SCAN. There is no spin–orbit coupling, and no thermal or zero-point term. A cell's highest filled and lowest empty Kohn–Sham levels are given where they lie at the guest, shifted for its images, which can put them outside the gap.", "cells": "The film is modelled by 5 periodic cells, with no surface, which were chosen from 12 for a low energy and a wide gap. Each was built from chosen groups, with no dangling bond, by Wooten, Winer and Weaire's bond switching on our own rough springs, at a chosen 2.2 g/cm³, so its chemistry is assumed, and a deposited film has more defects. The learned potential PET-MAD-S 1.6 then relaxed each, with or without a brief anneal, and kept whichever of 60 or more local disturbances lowered it, and r²SCAN+rVV10 relaxed it to zero stress. This record uses 2 of them.", "check_against_measurements": "This film and charge haven't been checked. In the method's main check, which it missed, singly charged ions' barriers in SiO₂ and As₂Se₃ were about a quarter too low. Six looser comparisons were from 56% too low to 31% too high, and four disputed or doubtful measurements were missed by factors of 2 to 9.", "known_errors": "Cells' barriers scatter by a median 21% of their mean. A missed chain leaves a barrier too high, and a missed site too low. Searched twice as hard from another seed, 11 barriers under 2.8 eV moved by a mean of 7% (37% at worst). Higher ones are usually too high: 11 moved by a mean of 12% (39% at worst), mostly downwards. The RPA, at r²SCAN's structures, differed from 113 full shells' barriers by a mean of 4%, and VASP's r²SCAN from 14 barriers by 1%. In cells four times as large, 9 barriers at charge +1 moved by a mean of 1.4%, and 3 other saddles weren't found again. Real films have rarer and deeper traps, and other defects, than a few small cells do.", "film_alone": {"atoms_in_a_cell": {"Si": 44, "O": 66}, "density_g_per_cm3": 2.22, "r²SCAN_permittivity_at_Γ_as_a_median_of_three_cells": {"static": 4.45, "optical": 2.58}, "gap_at_Γ_eV": {"r²SCAN": 3.25, "r²SCAN+rVV10": 3.2, "PBEsol": 2.83, "HSE06": 4.02, "DD-PBE0": 5.84}}, "definitions": "A cell's barrier is the highest top on the lowest chain of hops found that takes the guest from its lowest site to a site at least 10 Å away, and counts from the lowest site. The search, in r²SCAN, pulled the guest from the low sites in many directions, ran elastic bands between some of them, converged the saddles that mattered, and relaxed to both sides of each. The other methods were run only at the first site and r²SCAN's one or two highest tops, so they can miss their own highest. It's that atom's own barrier, with no field and no other defect. The charge is the whole cell's, and the barrier has no correction for its images. The film's strain energy is that of its atoms as they stand, with the guest taken away, over the untouched film. Its lasting change compares the last site with the first, each emptied and relaxed. Two of the film's atoms count as bonded up to 0.33 Å over their covalent radii's sum, unless both are Si, Ge, B or P and they share two or more N, O or C neighbours. A bond is listed as broken or made only if their distance also changes by over 0.5 Å, and a metal's contacts with metals, Si or Ge aren't listed.", "this_charge's_mean_energy_over_the_stablest_at_mid-gap_eV": {"r²SCAN": 0.0, "HSE06": 0.0}, "mean_barrier_eV": {"r²SCAN": 1.85, "r²SCAN+rVV10": 1.82, "PBEsol": 1.8, "HSE06": 1.66, "DD-PBE0": 1.48}, "methods_spread_percent_of_r²SCAN's": 20, "methods_agree_on_the_cells'_order": false, "rates": {"about": "log₁₀ of the rate a second of such a move, from each method's mean barrier, with an assumed prefactor of 10¹³ a second, no field, and the film and the charge unchanged. An error of 0.2 eV is 1.5 powers of ten at 400 °C.", "100 °C": {"r²SCAN": -12.0, "r²SCAN+rVV10": -11.6, "PBEsol": -11.3, "HSE06": -9.4, "DD-PBE0": -7.0, "r²SCAN's_slowest_and_fastest_cells": [-12.4, -11.5]}, "400 °C": {"r²SCAN": -0.9, "r²SCAN+rVV10": -0.6, "PBEsol": -0.5, "HSE06": 0.6, "DD-PBE0": 1.9, "r²SCAN's_slowest_and_fastest_cells": [-1.1, -0.6]}}, "by_cell": {"cell 1": {"search": "392 pulls and 17 bands met 102 sites and 40 converged saddles, in 11,092 force calls, of which the last 3,874 gained little or nothing.", "barrier_eV": {"r²SCAN": 1.82, "r²SCAN+rVV10": 1.77, "PBEsol": 1.91, "HSE06": 1.51, "DD-PBE0": 1.13}, "r²SCAN": {"lowest_site": {"film's_bonds_changed": {"broken": {"Si–Si": 2}}, "neighbours_Å": "Si 2.17, Si 2.17, Si 2.22, Si 2.23, Si 2.26", "cell's_moment_μB": 0, "highest_filled_level": {"over_the_film's_valence_edge_eV": 0.28, "share_on_the_guest": 0.2}, "lowest_empty_level": {"over_the_film's_valence_edge_eV": 2.71, "share_on_the_guest": 0.3}, "film's_strain_energy_eV": 2.95, "atoms_within_3.6_Å_of_the_guest_xyz": "Si -1.59 1.40 0.44; Si 2.09 0.28 -0.53; Si -1.60 -1.46 0.46; Si 0.31 -1.86 -1.20; Si 0.57 2.19 -0.03; O -0.71 -2.71 -0.21; O -0.33 -1.63 -2.69; O -2.63 1.72 -0.79; O 3.27 -0.27 0.44; O -1.98 -1.85 2.02; O -3.07 -1.51 -0.30; O -2.28 1.85 1.85; O 2.83 0.60 -1.94; O 1.64 -2.76 -1.37"}, "highest_top": {"distance_from_the_lowest_site_Å": 4.4, "film's_bonds_changed_since_then": {"made": {"Si–Si": 2}}, "neighbours_Å": "O 1.93, O 2.29, O 2.46", "cell's_moment_μB": 0, "highest_filled_level": {"over_the_film's_valence_edge_eV": 2.13, "share_on_the_guest": 0.92}, "film's_strain_energy_eV": 0.26, "atoms_within_3.6_Å_of_the_guest_xyz": "O -1.12 -1.58 -0.01; O -0.10 2.26 0.31; O 2.28 0.89 0.14; Si -0.72 1.84 1.81; Si -0.33 -2.35 -1.29; O 0.23 0.76 2.60; Si 1.95 -2.12 -0.88; Si 2.83 0.02 -1.16; O -0.60 -1.48 -2.66; Si -2.80 -1.51 0.31; O -1.38 1.13 -2.89; O -3.09 -0.41 1.50; Si -2.92 1.22 1.48; Si -1.80 -0.44 -3.06; O 2.52 -2.49 0.62"}, "hops": [{"top_eV": 1.21, "neighbours_at_the_top_Å": "O 2.12, Si 2.16, Si 2.28, Si 2.30, O 2.42, Si 2.48, Si 2.71", "next_site_eV": 0.77, "neighbours_there_Å": "O 1.99, O 2.04, Si 2.13, Si 2.19, Si 2.21", "guest_moves_Å": 2.4, "film's_largest_move_Å": 1.1, "lesser_sites_passed": 1}, {"top_eV": 1.65, "neighbours_at_the_top_Å": "O 1.97, O 2.23, O 2.34, O 2.40", "next_site_eV": 0.75, "neighbours_there_Å": "Si 2.11, O 2.12, Si 2.14", "guest_moves_Å": 4.5, "film's_largest_move_Å": 0.7, "lesser_sites_passed": 2}, {"top_eV": 1.82, "neighbours_at_the_top_Å": "O 1.93, O 2.29, O 2.46", "next_site_eV": 1.33, "neighbours_there_Å": "O 1.91, O 1.94, Si 2.35, Si 2.91", "guest_moves_Å": 4.1, "film's_largest_move_Å": 0.7, "lesser_sites_passed": 2}, {"top_eV": 1.68, "neighbours_at_the_top_Å": "O 1.97, O 2.23, O 2.44, O 2.45, Si 2.58, Si 2.60", "next_site_eV": 0.89, "neighbours_there_Å": "O 1.88, O 1.89, Si 2.29, Si 2.72", "guest_moves_Å": 2.1, "film's_largest_move_Å": 0.3, "lesser_sites_passed": 1}, {"top_eV": 1.51, "neighbours_at_the_top_Å": "O 1.95, Si 2.14, Si 2.19, O 2.26, Si 2.31", "next_site_eV": 0.62, "neighbours_there_Å": "O 2.05, Si 2.11, Si 2.15, Si 2.69", "guest_moves_Å": 2.8, "film's_largest_move_Å": 0.6}, {"top_eV": 0.94, "neighbours_at_the_top_Å": "Si 2.11, Si 2.13, O 2.16, O 2.43", "next_site_eV": 0.86, "neighbours_there_Å": "Si 2.09, O 2.13, Si 2.14, O 2.35", "guest_moves_Å": 1.6, "film's_largest_move_Å": 0.3}], "film's_bonds_changed_at_the_end": {"made": {"Si–Si": 1}}, "lasting_change_in_the_film_eV": 0.0}}, "cell 2": {"search": "262 pulls and 6 bands met 93 sites and 32 converged saddles, in 9,966 force calls, of which the last 3,850 gained little or nothing.", "barrier_eV": {"r²SCAN": 1.88, "r²SCAN+rVV10": 1.88, "PBEsol": 1.69, "HSE06": 1.81, "DD-PBE0": 1.84}, "r²SCAN": {"lowest_site": {"film's_bonds_changed": {"broken": {"Si–Si": 3}}, "neighbours_Å": "Si 2.05, Si 2.06, Si 2.21, Si 2.27", "cell's_moment_μB": 0, "highest_filled_level": {"over_the_film's_valence_edge_eV": 0.21, "share_on_the_guest": 0.27}, "lowest_empty_level": {"over_the_film's_valence_edge_eV": 2.23, "share_on_the_guest": 0.25}, "film's_strain_energy_eV": 3.76, "atoms_within_3.6_Å_of_the_guest_xyz": "Si 1.20 -1.54 -0.61; Si -0.49 0.96 -1.76; Si 0.68 -0.52 2.04; Si -2.16 0.45 0.55; O 0.55 -2.98 -0.91; O -0.69 2.57 -1.85; O -2.34 0.64 2.18; O 2.77 1.66 0.51; O -1.03 0.24 -3.10; O -3.28 -0.72 0.13; Si 2.67 0.76 1.88; O 2.77 -1.73 -0.85; Si -1.21 0.16 3.27; O 1.46 -1.86 2.63; O -2.11 -2.61 -1.15"}, "highest_top": {"distance_from_the_lowest_site_Å": 3.5, "film's_bonds_changed_since_then": {"broken": {"Si–Si": 1}, "made": {"Si–Si": 1}}, "neighbours_Å": "O 2.00, Si 2.09, Si 2.11, Si 2.21, Si 2.27", "cell's_moment_μB": 0, "highest_filled_level": {"over_the_film's_valence_edge_eV": 0.89, "share_on_the_guest": 0.29}, "film's_strain_energy_eV": 2.23, "atoms_within_3.6_Å_of_the_guest_xyz": "O 1.44 -0.84 -1.11; Si -0.62 1.36 1.46; Si -1.68 0.45 -1.19; Si 0.28 -0.67 2.09; Si 2.20 -0.40 0.40; Si 0.73 -0.39 -2.56; O -0.88 -0.10 -2.54; O -0.63 -1.99 1.77; O 2.60 1.21 0.52; O 0.49 2.58 1.56; O -2.93 -0.55 -0.84; O -2.43 1.84 -1.52; O 1.54 0.96 -2.90; Si 2.03 2.66 1.03"}, "hops": [{"top_eV": 1.17, "top_is": "the highest point of a pull or a band, as no saddle converged", "neighbours_at_the_top_Å": "O 1.98, Si 2.02, Si 2.14, Si 2.18", "next_site_eV": 1.01, "neighbours_there_Å": "Si 2.09, Si 2.10, O 2.10, O 2.10, Si 2.31", "guest_moves_Å": 2.0, "film's_largest_move_Å": 0.8}, {"top_eV": 1.6, "neighbours_at_the_top_Å": "Si 2.07, Si 2.09, O 2.14", "next_site_eV": 1.27, "neighbours_there_Å": "O 2.02, Si 2.04, Si 2.15, Si 2.25, Si 2.38", "guest_moves_Å": 2.1, "film's_largest_move_Å": 0.7}, {"top_eV": 1.88, "neighbours_at_the_top_Å": "O 2.00, Si 2.09, Si 2.11, Si 2.21, Si 2.27", "next_site_eV": 1.12, "neighbours_there_Å": "O 2.08, Si 2.10, Si 2.15, O 2.29", "guest_moves_Å": 3.2, "film's_largest_move_Å": 1.2, "lesser_sites_passed": 3}, {"top_eV": 1.66, "neighbours_at_the_top_Å": "Si 2.07, Si 2.15, O 2.37, O 2.38, Si 2.52", "next_site_eV": 0.71, "neighbours_there_Å": "Si 2.15, Si 2.24, Si 2.27, Si 2.29, Si 2.32", "guest_moves_Å": 3.1, "film's_largest_move_Å": 1.4, "lesser_sites_passed": 2}, {"top_eV": 1.36, "neighbours_at_the_top_Å": "Si 2.06, Si 2.08, O 2.20, O 2.24, Si 2.53", "next_site_eV": 0.63, "neighbours_there_Å": "O 1.98, Si 2.06, Si 2.12", "guest_moves_Å": 3.2, "film's_largest_move_Å": 1.4, "lesser_sites_passed": 2}, {"top_eV": 0.85, "neighbours_at_the_top_Å": "Si 2.19, Si 2.21, Si 2.48", "next_site_eV": 0.0, "neighbours_there_Å": "O 1.94, Si 2.10, Si 2.14, Si 2.89", "guest_moves_Å": 1.9, "film's_largest_move_Å": 0.8}], "film's_bonds_changed_at_the_end": {"made": {"Si–Si": 1}}, "lasting_change_in_the_film_eV": 0.0}}}, "doubts": ["Some of these results are doubtful; see the notes after them."], "notes_on_the_results": {"doubts": ["At the highest top in cell 1, the state in HSE06 and DD-PBE0 has opposite spins on different atoms, but the structure was found without spin."]}, "run_times": ["further relaxations at one charge, in r²SCAN at the searches' cutoff, in our DFT code, 2 runs (111 atoms): 94 to 111 s each on one H100.", "a stretch of the search for hops, in r²SCAN at the searches' cutoff, in our DFT code, 3 runs (111 atoms): 446 to 1,069 s each on one H100.", "bands that could complete a lower chain, in r²SCAN at the searches' cutoff, in our DFT code, 2 runs (111 atoms): 34 to 45 s each on one H100.", "single points in r²SCAN, with the search for lower states, in our DFT code, 6 runs (110 to 111 atoms): 179 to 840 s each on 8 vCPUs (AMD EPYC 9755, Intel Xeon 6975P-C).", "single points in r²SCAN, then r²SCAN+rVV10, then PBEsol, with the search for lower states, in our DFT code, 5 runs (111 atoms): 173 to 440 s each on 8 vCPUs (AMD EPYC 9755).", "single points in HSE06, then DD-PBE0, with the search for lower states, in our DFT code, 5 runs (111 atoms): 32 to 48 s each on one H100.", "relaxations of the film with the guest taken out, in r²SCAN at the searches' cutoff, in our DFT code, 2 runs (110 atoms): 176 to 212 s each on 4 vCPUs (AMD EPYC 9755)."]}